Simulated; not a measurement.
{"formula": "Re2SeS3", "space_group": "P-1", "property": "band gap under pressure", "method": {"name": "r²SCAN+rVV10, from cells of slightly less and more volume with the shape and atoms relaxed, at 0 K", "program": "dft", "known_error": "In our tests of r²SCAN on nine mostly stiff crystals without moments, the gap's dE/d ln V was on average 1.0 eV from the measured one and its dE/dP 7 meV per GPa, though a soft crystal's error per GPa can be many times that."}, "notes": ["Its molecules, chains or layers are only weakly bound to one another, so the modulus, and any slope per GPa, is rough.", "The slopes leave out spin–orbit coupling, which can change them.", "The remaining notes are on the crystal's structure and ground state.", "The gap in r²SCAN+rVV10 is typically 20 to 30% too narrow, by our tests."], "caution": "Some of these results are doubtful; see the notes after them.", "structure": {"cell": {"a": 6.434, "b": 6.575, "c": 6.479, "alpha": 91.08, "beta": 104.25, "gamma": 118.93}, "sites": [["Re", "2i", 0.012, 0.2082, 0.0021], ["Re", "2i", 0.4371, 0.1878, 0.0076], ["Se", "2i", 0.2529, 0.6316, 0.2147], ["S", "2i", 0.2343, 0.8517, 0.7537], ["S", "2i", 0.2398, 0.1101, 0.282], ["S", "2i", 0.2795, 0.3948, 0.7872]], "relaxed_in": "r²SCAN+rVV10", "starting_structure": "a calculated one from the Open Quantum Materials Database"}, "values": {"gap_slope_with_pressure_meV_per_GPa": -59.5, "gap_slope_with_log_volume_eV": 2.16, "least_direct_gap_slope_with_log_volume_eV": null, "hydrostatic_bulk_modulus_GPa": 36.3}, "ground_state": {"method": "r²SCAN+rVV10", "program": "dft", "energy_above_hull_meV_per_atom": 3, "band_gap_eV": 1.14, "band_gap_with_spin_orbit_eV": 1.04, "magnetic_order": "none"}, "notes_on_the_results": {"notes": ["With 2% less and more volume (steps of 0.02 in ln V), and the shape and atoms relaxed, the pressure changes by +0.84 and −0.62 GPa, which is a bulk modulus of 36.3 GPa. Each 1% of volume changes a by 0.08%, b by 0.08% and c by 0.78%, and the angles too.", "The r²SCAN+rVV10 gap changes by −48 meV when squeezed and by +39 meV when stretched, so dE/d ln V is 2.16 eV and dE/dP is −59.5 meV per GPa.", "The least direct gap changes by −41 meV when squeezed and by +26 meV when stretched. Those make no single slope. The squeezed side alone gives a dE/d ln V of 2.05 eV and the stretched side 1.31, and neither counts as a result."]}, "run_times": {"this_property": ["r²SCAN+rVV10 relaxation in a fixed cell, 9 runs (12 atoms, 180 k-points): from 15 s (1 step) to 66 s (6 steps) on 16 vCPUs, summing to 5.2 min.", "r²SCAN+rVV10 single point with band energies, 3 runs (12 atoms, 48 k-points): from 5 s (bands at 100 k-points) to 11 s (bands at 80 k-points) on 16 vCPUs, summing to 25 s.", "Together these used 90 vCPU-minutes."]}}